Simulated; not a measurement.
{"formula": "Ba3SeS2", "space_group": "Immm", "property": "Bader charges", "method": {"name": "r²SCAN+rVV10, with Bader's analysis of the density", "program": "our DFT code", "known_error": "In our tests on over 100 crystals, our DFT code's and VASP's mean charges of an element differed by 0.01 e in the median, and by about 0.3 e at most, in perchlorates, where our DFT code's match a calculation with all the electrons."}, "notes": ["A Bader charge is not an oxidation state: in a salt it's usually smaller, and in an alloy it also counts how the atoms share the space.", "Our own script averages the atoms' charges, and gives any maximum of the density on a bond between two like atoms of a non-metal or metalloid to those atoms.", "The remaining notes are on the crystal's structure and ground state.", "The gap in r²SCAN+rVV10 is typically 20 to 30% too narrow, by our tests."], "values": {"mean_charges_e": {"Ba": 1.45, "Se": -1.43, "S": -1.47}, "mean_basin_volumes_Å3": {"Ba": 28.0, "Se": 42.1, "S": 38.2}}, "structure": {"cell": {"a": 4.568, "b": 6.471, "c": 13.714}, "sites": [["Ba", "2a", 0, 0, 0], ["Ba", "4i", 0, 0, 0.328], ["Se", "2d", 0.5, 0, 0.5], ["S", "4j", 0.5, 0, 0.166]], "relaxed_in": "r²SCAN+rVV10", "starting_structure": "a calculated one from the Alexandria database"}, "ground_state": {"method": "r²SCAN+rVV10", "program": "our DFT code", "energy_above_hull_meV_per_atom": 6, "magnetic_order": "none"}, "run_times": {"this_property": ["Our DFT code, r²SCAN+rVV10 single point with Bader charges (6 atoms, 192 k-points): 18 s on 4 vCPUs (AMD EPYC)."]}}